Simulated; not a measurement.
{"material": "amorphous TaYO₄ on GaSb", "family": "amorphous insulators on silicon, germanium and other cubic channels", "design": {"channel": "GaSb", "host": "Y", "guest": "Ta", "share": 0.5, "nitrogen": 0}, "what": "one cell of amorphous TaYO₄", "formula": "Ta16Y16O64", "method": "Quenched from the melt with the learned potential PET-MAD, which also gave the vibrations, and relaxed with its cell in r²SCAN (our DFT code). The gap with vibrations is from one snapshot, so its difference from the gap at rest is noisy. A gap is at Γ. It passes over one filled level for every 20 anions, and up to as many empty ones that are spread over fewer than ten atoms. The optical permittivity is from r²SCAN in VASP.", "check_against_measurements": {"summary": "This method failed its check, against internal photoemission from one group on 12 channels and photoemission from seven groups on silicon. Between channels, a change in the insulator's conduction edge over the channel's valence edge was 0.68 eV off (root mean square), where 0.5 was allowed and predicting no change gives 0.70. A change of insulator was 0.69 eV off for electrons, against 0.64, and 0.87 for holes, against 0.92. Without silica, both were about twice as far off as predicting no change. Against internal photoemission, the conduction edges of insulators other than silica lay 0.5 eV too low on silicon, on average, and 0.5 eV too high on germanium. Barriers for holes were 0.7 eV too high on average, and Al₂O₃'s and HfO₂'s on silicon 0.9 to 2.3 eV too high. Nine of the alloy channels weren't compared, SiGe among them. The channel's gap, which the barrier for electrons subtracts, is unchecked, as are the density, the permittivity and the bonds.", "properties": {}}, "caveats": ["By our own rule, a cell is partly crystallised if its cations' strongest Bragg peak is over half a perfect crystal's. Glassy ones have 0.15 to 0.4 of it, and some lie between.", "The hybrid's gaps of these glasses can miss those of real films by about 2 eV either way. Silica's is 9.9 eV against a measured 8.9 (Afanas'ev and Stesmans, 2000)."], "quench_ps": 13.8, "partly_crystallised": false, "density_g_cm3": 6.509, "optical_permittivity_zz": 3.831, "gap_ev": {"r2scan": 4.543, "hse06": 5.634, "dielectric_dependent_pbe0": 6.503, "dielectric_dependent_pbe0_with_vibrations": 6.174}, "cations": {"Ta": {"anions_around": 5.562, "median_bond_angstrom": 1.957}, "Y": {"anions_around": 7.25, "median_bond_angstrom": 2.336}}, "largest_force_left_ev_angstrom": 0.061, "structure_from_learned_potential": {"lattice_angstrom": [[11.19, 0.0, 0.0], [0.0, 11.19, 0.0], [0.0, 0.0, 11.19]], "sites_fractional": [["Ta", 0.2244, 0.2373, 0.8417], ["O", 0.2078, 0.8435, 0.9028], ["Ta", 0.7431, 0.5046, 0.8213], ["O", 0.443, 0.5729, 0.5033], ["O", 0.4852, 0.9282, 0.4267], ["O", 0.6519, 0.6132, 0.6605], ["Ta", 0.9749, 0.5395, 0.4421], ["Ta", 0.1297, 0.9947, 0.3092], ["Y", 0.0227, 0.456, 0.7687], ["Ta", 0.6127, 0.2312, 0.4206], ["Y", 0.405, 0.7421, 0.405], ["Y", 0.8543, 0.0102, 0.4252], ["Y", 0.0797, 0.9841, 0.9611], ["O", 0.876, 0.6001, 0.7545], ["O", 0.9664, 0.8873, 0.8179], ["O", 0.1672, 0.1614, 0.0176], ["O", 0.3169, 0.5028, 0.2369], ["O", 0.27, 0.3644, 0.4453], ["Ta", 0.5189, 0.668, 0.7626], ["O", 0.0182, 0.632, 0.3089], ["O", 0.546, 0.0052, 0.8041], ["O", 0.9698, 0.3961, 0.36], ["O", 0.0688, 0.4553, 0.5666], ["O", 0.3996, 0.5621, 0.7532], ["O", 0.0008, 0.6979, 0.5556], ["O", 0.3808, 0.2285, 0.9035], ["Ta", 0.3543, 0.3605, 0.2989], ["O", 0.4698, 0.7759, 0.8987], ["O", 0.7736, 0.9128, 0.6689], ["Y", 0.792, 0.1338, 0.123], ["O", 0.1333, 0.3669, 0.9304], ["O", 0.9447, 0.2617, 0.1081], ["O", 0.925, 0.171, 0.5433], ["O", 0.4501, 0.2738, 0.17], ["O", 0.2505, 0.8869, 0.4165], ["Ta", 0.1358, 0.7963, 0.5245], ["O", 0.1948, 0.1031, 0.4645], ["O", 0.7388, 0.471, 0.2231], ["O", 0.3992, 0.9804, 0.9909], ["O", 0.7139, 0.8522, 0.9078], ["Y", 0.0876, 0.2676, 0.4465], ["O", 0.7679, 0.1274, 0.7805], ["O", 0.3407, 0.7386, 0.2249], ["O", 0.8885, 0.0397, 0.9741], ["Ta", 0.1685, 0.6836, 0.913], ["O", 0.1549, 0.5977, 0.7699], ["O", 0.294, 0.047, 0.2677], ["Ta", 0.3565, 0.043, 0.4505], ["O", 0.2044, 0.8478, 0.6598], ["O", 0.2346, 0.334, 0.7088], ["Y", 0.3444, 0.1299, 0.1006], ["O", 0.6604, 0.3463, 0.523], ["O", 0.008, 0.1114, 0.314], ["O", 0.7667, 0.9783, 0.2506], ["O", 0.5317, 0.4965, 0.0873], ["O", 0.846, 0.4749, 0.9493], ["O", 0.5285, 0.3944, 0.3353], ["Ta", 0.5589, 0.9233, 0.9708], ["O", 0.2229, 0.6612, 0.4757], ["O", 0.1028, 0.931, 0.1593], ["O", 0.0154, 0.2363, 0.7755], ["O", 0.6436, 0.3703, 0.8013], ["Y", 0.8895, 0.5549, 0.1309], ["O", 0.6962, 0.2303, 0.2772], ["Y", 0.8192, 0.7235, 0.6158], ["Y", 0.1787, 0.6403, 0.1942], ["Y", 0.6218, 0.5313, 0.4538], ["O", 0.68, 0.0974, 0.4968], ["Ta", 0.6127, 0.3792, 0.164], ["O", 0.3966, 0.044, 0.6129], ["O", 0.846, 0.3853, 0.6945], ["Ta", 0.6988, 0.8143, 0.2684], ["O", 0.0446, 0.6775, 0.0219], ["Ta", 0.0953, 0.3152, 0.0945], ["Ta", 0.8762, 0.2248, 0.6932], ["O", 0.8068, 0.7254, 0.1911], ["O", 0.0744, 0.4738, 0.1376], ["Y", 0.3423, 0.9355, 0.78], ["O", 0.7499, 0.8343, 0.4364], ["O", 0.4783, 0.7999, 0.6603], ["O", 0.4439, 0.1885, 0.4098], ["O", 0.2836, 0.6223, 0.0126], ["O", 0.2113, 0.2777, 0.2227], ["O", 0.6768, 0.2854, 0.0406], ["Y", 0.4631, 0.6732, 0.092], ["O", 0.0277, 0.9034, 0.4265], ["O", 0.8162, 0.5747, 0.4757], ["O", 0.5831, 0.8399, 0.1238], ["Y", 0.2829, 0.5044, 0.5983], ["Y", 0.584, 0.2089, 0.8781], ["Ta", 0.8204, 0.9561, 0.8363], ["O", 0.6305, 0.6104, 0.8894], ["O", 0.6324, 0.0662, 0.0199], ["O", 0.5834, 0.693, 0.3198], ["O", 0.2008, 0.0744, 0.8056], ["Y", 0.587, 0.9554, 0.6054]]}, "structure_after_r2scan": {"lattice_angstrom": [[11.341, 0.183, -0.093], [0.183, 11.207, -0.165], [-0.093, -0.165, 10.728]], "sites_fractional": [["Ta", 0.2167, 0.215, 0.832], ["O", 0.2692, 0.8633, 0.9301], ["Ta", 0.7364, 0.4886, 0.8457], ["O", 0.4711, 0.5753, 0.5562], ["O", 0.4695, 0.9329, 0.4127], ["O", 0.6504, 0.7164, 0.627], ["Ta", 0.9828, 0.5569, 0.456], ["Ta", 0.1122, 0.9868, 0.3186], ["Y", 0.0082, 0.4637, 0.7841], ["Ta", 0.6004, 0.2268, 0.4239], ["Y", 0.3961, 0.7464, 0.413], ["Y", 0.8433, 0.0024, 0.4389], ["Y", 0.0875, 0.9355, 0.9647], ["O", 0.8599, 0.6045, 0.8199], ["O", 0.963, 0.8811, 0.8078], ["O", 0.1721, 0.1543, 0.0161], ["O", 0.3308, 0.5232, 0.2482], ["O", 0.2659, 0.3803, 0.4517], ["Ta", 0.5046, 0.6731, 0.7068], ["O", 0.0321, 0.6327, 0.3149], ["O", 0.5594, 0.9981, 0.7809], ["O", 0.9713, 0.4073, 0.3718], ["O", 0.0701, 0.47, 0.5825], ["O", 0.3602, 0.6144, 0.7683], ["O", 0.0046, 0.7067, 0.578], ["O", 0.3748, 0.1993, 0.883], ["Ta", 0.3491, 0.3742, 0.3045], ["O", 0.4918, 0.7901, 0.8666], ["O", 0.7996, 0.9388, 0.6471], ["Y", 0.8199, 0.1205, 0.1295], ["O", 0.1126, 0.343, 0.9138], ["O", 0.9456, 0.2815, 0.1298], ["O", 0.8762, 0.1891, 0.5118], ["O", 0.4497, 0.2828, 0.1627], ["O", 0.2441, 0.8925, 0.447], ["Ta", 0.1399, 0.7976, 0.5529], ["O", 0.1756, 0.1157, 0.4547], ["O", 0.7204, 0.4466, 0.2648], ["O", 0.4779, 0.0159, 0.0067], ["O", 0.7379, 0.8398, 0.8595], ["Y", 0.0699, 0.2752, 0.5113], ["O", 0.7768, 0.1411, 0.7696], ["O", 0.3304, 0.7529, 0.2287], ["O", 0.9268, 0.0515, 0.9692], ["Ta", 0.2288, 0.6984, 0.8783], ["O", 0.1466, 0.5843, 0.7742], ["O", 0.2703, 0.0362, 0.2599], ["Ta", 0.3454, 0.0502, 0.4457], ["O", 0.2021, 0.8196, 0.7097], ["O", 0.2182, 0.3118, 0.692], ["Y", 0.3471, 0.1267, 0.1067], ["O", 0.6775, 0.3369, 0.5328], ["O", 0.9772, 0.0803, 0.287], ["O", 0.7716, 0.9537, 0.2335], ["O", 0.551, 0.4897, 0.0758], ["O", 0.807, 0.4578, 0.9976], ["O", 0.5225, 0.3913, 0.3524], ["Ta", 0.5927, 0.8995, 0.9495], ["O", 0.2294, 0.663, 0.4992], ["O", 0.1002, 0.8819, 0.1803], ["O", 0.9749, 0.2733, 0.7035], ["O", 0.6673, 0.3368, 0.7925], ["Y", 0.8872, 0.4984, 0.1827], ["O", 0.6825, 0.2043, 0.2807], ["Y", 0.8381, 0.741, 0.6809], ["Y", 0.1657, 0.6721, 0.167], ["Y", 0.6444, 0.5368, 0.4442], ["O", 0.653, 0.0924, 0.5062], ["Ta", 0.6047, 0.3633, 0.1647], ["O", 0.3788, 0.0654, 0.6122], ["O", 0.8256, 0.4353, 0.6922], ["Ta", 0.7034, 0.8004, 0.2605], ["O", 0.0933, 0.7288, 0.9767], ["Ta", 0.0968, 0.3143, 0.0905], ["Ta", 0.811, 0.265, 0.6577], ["O", 0.8093, 0.6868, 0.2113], ["O", 0.0778, 0.4802, 0.1147], ["Y", 0.3592, 0.9518, 0.7772], ["O", 0.7274, 0.8416, 0.432], ["O", 0.4368, 0.8157, 0.6309], ["O", 0.4322, 0.1893, 0.3958], ["O", 0.3, 0.6188, 0.0106], ["O", 0.2244, 0.2904, 0.2109], ["O", 0.6748, 0.2567, 0.0484], ["Y", 0.4619, 0.6629, 0.1151], ["O", 0.0255, 0.9091, 0.4534], ["O", 0.8246, 0.5898, 0.4874], ["O", 0.6001, 0.8118, 0.1037], ["Y", 0.2681, 0.4997, 0.6241], ["Y", 0.5896, 0.1787, 0.8766], ["Ta", 0.829, 0.9817, 0.8323], ["O", 0.6007, 0.5854, 0.8307], ["O", 0.7068, 0.033, 0.9722], ["O", 0.5711, 0.6865, 0.314], ["O", 0.1814, 0.0616, 0.7854], ["Y", 0.5999, 0.9209, 0.5854]]}, "run_times": ["r²SCAN and HSE06 on the channel's crystal in our DFT code (8 atoms): 64 s on 16 vCPUs (AMD EPYC).", "melt, quench and vibrations of the glass with PET-MAD, 6 runs (96 atoms): 1,339 to 1,531 s each on 4 vCPUs (AMD EPYC).", "r²SCAN relaxation of the glass in our DFT code, 6 runs (96 atoms): 94 to 526 s each on 16 vCPUs (AMD EPYC, Intel Xeon).", "levels of the glass in our DFT code, once with HSE06 and twice with dielectric-dependent PBE0, 6 runs (96 atoms): 187 to 313 s each on 16 vCPUs (AMD EPYC, Intel Xeon).", "melt and quench of the insulator on the channel with PET-MAD, 10 runs (250 atoms): 611 to 1,445 s each on 16 vCPUs (AMD EPYC, Intel Xeon).", "r²SCAN relaxation of the stack in our DFT code, 10 runs (250 atoms): 317 to 1,042 s each on 16 vCPUs (AMD EPYC, Intel Xeon)."]}